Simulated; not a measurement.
{"formula": "Rb2PdH4", "space_group": "P4_2/mnm", "property": "dielectric response", "method": {"name": "r²SCAN perturbation theory, at 0 K", "program": "dft", "known_error": "In our tests against measurements, in r²SCAN, electronic permittivities under 5, in transition metals' compounds, were typically 10% off (4 crystals), and static ones under 20 were 4% off (85, mostly measured at room temperature)."}, "notes": ["The indices and the reflectance, at normal incidence, hold well below the gap and above the vibrations, and the polarisability is by Clausius and Mossotti's relation. A single permittivity is a mean over directions, and the single index and the reflectance follow from the mean electronic permittivity. The principal indices are listed lowest first, and the birefringence is their spread.", "Tensors have x along a and y in the plane of a and b, and a Born tensor is that of the atom at its site's listed position, with a row for each direction of the field. An element's sites are numbered in the structure's order.", "The listed frequencies are harmonic, at Γ and transverse, with each degenerate set given once. Stability away from Γ wasn't calculated.", "The remaining notes are on the crystal's structure and ground state.", "The gap in r²SCAN is typically 20 to 30% too narrow, by our tests."], "values": {"static_permittivity": 5.49, "electronic_permittivity": 2.7, "ionic_permittivity": 2.79, "refractive_index": 1.64, "principal_refractive_indices": [1.636, 1.636, 1.658], "birefringence": 0.022, "reflectance_below_the_gap": 0.059, "electronic_polarisability_Å3_per_formula_unit": 12.7, "static_permittivity_tensor": [[5.27, 0, 0], [0, 5.27, 0], [0, 0, 5.93]], "electronic_permittivity_tensor": [[2.68, 0, 0], [0, 2.68, 0], [0, 0, 2.75]], "born_charges_e": [{"site": "Rb", "mean": 1.08, "tensor": [[1.09, 0.02, 0], [-0.02, 1.09, 0], [0, 0, 1.05]]}, {"site": "Pd", "mean": -0.51, "tensor": [[-0.67, 0.51, 0], [0.51, -0.67, 0], [0, 0, -0.17]]}, {"site": "H1", "mean": -0.41, "tensor": [[-0.14, 0.14, 0], [0.14, -0.14, 0], [0, 0, -0.95]]}, {"site": "H2", "mean": -0.41, "tensor": [[-0.61, -0.34, 0], [-0.34, -0.61, 0], [0, 0, -0.01]]}], "infrared_active_frequencies_cm-1": [57, 87, 92, 102, 789, 799, 810, 814, 1509, 1520], "permittivity_that_each_adds": [0.07, 0.97, 0.82, 0.7, 0.03, 0.0, 0.01, 0.02, 0.08, 0.08], "other_optical_frequencies_cm-1": [46, 51, 59, 75, 90, 90, 391, 403, 418, 432, 794, 808, 1540, 1852, 1859, 1872, 1874], "highest_polar_longitudinal_frequency_cm-1": 1588}, "structure": {"cell": {"a": 5.867, "c": 8.57}, "sites": [["Rb", "4d", 0, 0.5, 0.25], ["Pd", "2a", 0, 0, 0], ["H", "4e", 0, 0, 0.1921], ["H", "4f", 0.1987, 0.1987, 0]], "relaxed_in": "r²SCAN", "starting_structure": "a measured one, of the deuterated compound, from the Crystallography Open Database"}, "ground_state": {"method": "r²SCAN", "program": "dft", "energy_above_hull_meV_per_atom": 0, "magnetic_order": "none"}, "notes_on_the_results": {"notes": ["Of the 2.79 that the ions add to the mean permittivity, 0.97 comes from the vibration at 87 cm⁻¹ (kinetic energy 59% Pd and 39% Rb), 0.82 from that at 92 cm⁻¹ (56% Rb and 43% Pd) and 0.70 from that at 102 cm⁻¹ (60% Pd and 39% Rb). The polar vibrations' mean frequency, weighted by what each adds and taken over inverse squares, is 96 cm⁻¹. That leaves out those under 87 cm⁻¹, which together add only 0.07.", "The lowest optical vibration's kinetic energy is 99% Rb, and the highest one's 100% H.", "The structure's symmetry forbids piezoelectricity."]}, "run_times": {"this_property": ["r²SCAN DFPT Γ-point phonons, permittivity and Born charges with their ground state (14 atoms, 36 k-points, further k-points of its own for the field's response): 20 s on 16 vCPUs (AMD EPYC)."]}}